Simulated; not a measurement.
{"series": "MoCp(CO)2(NO)* + O* → Mo(cyclo[CCHCHCHCH])(CO)2(NO)* + OH* (Cp is cyclopentadienyl, C5H5) on Mo(321)", "what_changes": "the layer that covers the face", "about": "These values are gathered from the members' own records, and the series may have further members that aren't given here. A pair of members is compared in the methods that have both. The methods disagree on it if two put it in opposite orders, each by more than any stated margin, and it's otherwise too close to tell if one is within that margin. Signs are counted likewise. A percentage is null where the mean size is within the margin. Agreement between methods doesn't show that they're right.", "quantities": [{"quantity": "the top above the reactants, in eV", "methods_and_checks": ["Plane-wave PAW DFT. rev-vdW-DF2 made the structures and vibrations, from starts that learned potentials proposed, and r²SCAN+rVV10, optB88-vdW and RPBE are single points on those structures. optB88-vdW is close kin to rev-vdW-DF2, so their agreement shows little. RPBE has no dispersion, so it binds large fragments too weakly, to the slab and to each other. A star marks what is adsorbed. Energies are electronic, with no zero-point energy unless they say so. PET-MAD ran with D3 dispersion. A covered cell keeps its whole layer, and no barrier to getting through that is counted. Against 15 barriers of small molecules on Ru, Rh, Ir and NiAl, derived from measurements (three are those of functionals that match molecular beams, one of them RPBE), the mean absolute error was 0.41 eV (46% of the mean size) in rev-vdW-DF2, 0.50 (55%) in r²SCAN+rVV10, 0.35 (39%) in optB88-vdW and 0.16 (18%) in RPBE. On average rev-vdW-DF2 put the 7 from the gas 0.56 eV (77%) too low, the 5 splittings on the surface 0.29 eV (31%) too low and the 3 recombinations 0.28 eV (22%) too high. In rev-vdW-DF2, 29 differences between them of over 0.2 eV (0.87 on average) were 58% off, and 86% had the right sign. So rev-vdW-DF2 missed our pass mark (0.2 eV and 25%, with differences under 50% off and 85% right in sign). RPBE met it. Trends between faces are barely tested. No measured case had a halogen, a precursor or a large ligand, or was on Mo or a silicide. That check is of clean faces. Among spectators only two values were checked, water's binding among O on Ru and CO's barrier to burning among O on Rh (with 0.44 of a layer, against the measured 0.5), and the mean absolute error was 0.18 eV (20% of the mean size) in rev-vdW-DF2, 0.33 (37%) in r²SCAN+rVV10, 0.18 (21%) in optB88-vdW and 0.27 (30%) in RPBE. These are too few for a pass."], "members": [{"member": "none", "rev-vdW-DF2": 2.01, "r²SCAN+rVV10": 2.11, "optB88-vdW": 2.12, "RPBE": 2.12}, {"member": "O*, 18 in the cell, or 10.8 a nm²", "note": "Its own record lists doubts.", "rev-vdW-DF2": 2.75, "r²SCAN+rVV10": 2.96, "optB88-vdW": 2.85, "RPBE": 2.64}], "agreement": {"margin": 0.05, "all methods but RPBE": {"on_each_member's_sign": {"agree": 2, "disagree": 0}, "on_each_pair's_order": {"agree": 1, "disagree": 0}}, "all methods": {"on_each_member's_sign": {"agree": 2, "disagree": 0}, "on_each_pair's_order": {"agree": 1, "disagree": 0}}, "r²SCAN+rVV10 against rev-vdW-DF2": {"on_each_member's_sign": {"agree": 2, "disagree": 0}, "on_each_pair's_order": {"agree": 1, "disagree": 0}, "mean_difference": 0.155, "mean_absolute_difference_as_percent_of_the_mean_size": 6.5, "mean_absolute_difference_in_changes_between_members_as_percent_of_their_mean_size": 14.9}, "optB88-vdW against rev-vdW-DF2": {"on_each_member's_sign": {"agree": 2, "disagree": 0}, "on_each_pair's_order": {"agree": 1, "disagree": 0}, "mean_difference": 0.105, "mean_absolute_difference_as_percent_of_the_mean_size": 4.4, "mean_absolute_difference_in_changes_between_members_as_percent_of_their_mean_size": 1.4}, "RPBE against rev-vdW-DF2": {"on_each_member's_sign": {"agree": 2, "disagree": 0}, "on_each_pair's_order": {"agree": 1, "disagree": 0}, "mean_difference": 0.0, "mean_absolute_difference_as_percent_of_the_mean_size": 4.6, "mean_absolute_difference_in_changes_between_members_as_percent_of_their_mean_size": 29.7}}}]}